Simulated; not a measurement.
{"formula": "Ti3GaAl2", "space_group": "Cmmm", "property": "electric field gradients and quadrupole couplings", "method": {"name": "r²SCAN", "program": "dft", "known_error": "In our tests on 74 crystals, 83 quadrupole couplings of various elements lay typically 10% from the measured ones, and within 25% four times in five, though small ones can be far off."}, "notes": ["The gradients are for atoms at rest. Vzz is the tensor's principal value of largest size. A coupling is the size of eQVzz/h, for the isotope's tabulated quadrupole moment Q (Stone, IAEA, INDC(NDS)-0833, 2021). A site's number counts its element's sites in the structure's order."], "caution": "Some of these results are doubtful; see the notes after them.", "structure": {"cell": {"a": 3.965, "b": 11.904, "c": 8.056}, "sites": [["Ti", "4k", 0, 0, 0.248], ["Ti", "8n", 0, 0.3329, 0.2462], ["Ga", "4i", 0, 0.164, 0], ["Al", "2b", 0.5, 0, 0], ["Al", "2c", 0.5, 0, 0.5], ["Al", "4j", 0, 0.167, 0.5]], "relaxed_in": "r²SCAN", "starting_structure": "a calculated one from the Alexandria database"}, "values": {"sites": {"Ti1": {"Vzz_1e21_V_per_m2": 2.84, "asymmetry": 0.25, "isotope": "49Ti", "quadrupole_coupling_size_MHz": 17.0, "highest_NQR_line_MHz": 3.61}, "Ti2": {"Vzz_1e21_V_per_m2": 2.92, "asymmetry": 0.12, "isotope": "49Ti", "quadrupole_coupling_size_MHz": 17.5, "highest_NQR_line_MHz": 3.74}, "Ga": {"Vzz_1e21_V_per_m2": -7.88, "asymmetry": 0.08, "isotope": "69Ga", "quadrupole_coupling_size_MHz": 32.6, "highest_NQR_line_MHz": 16.3}, "Al1": {"Vzz_1e21_V_per_m2": -2.98, "asymmetry": 0.09, "Vzz_axis": "along c", "isotope": "27Al", "quadrupole_coupling_size_MHz": 10.6, "highest_NQR_line_MHz": 3.16}, "Al2": {"Vzz_1e21_V_per_m2": -2.27, "asymmetry": 0.05, "Vzz_axis": "along c", "isotope": "27Al", "quadrupole_coupling_size_MHz": 8.06, "highest_NQR_line_MHz": 2.42}, "Al3": {"Vzz_1e21_V_per_m2": -2.4, "asymmetry": 0.02, "Vzz_axis": "along c", "isotope": "27Al", "quadrupole_coupling_size_MHz": 8.51, "highest_NQR_line_MHz": 2.55}}}, "ground_state": {"method": "r²SCAN", "program": "dft", "energy_above_hull_meV_per_atom": 9, "magnetic_order": "none"}, "notes_on_the_results": {"notes": ["By Löwdin's projections, Al1's p orbital along the axis of Vzz holds 0.99 electrons, and the two across it 0.73 each on average; Al2's p orbital along the axis of Vzz holds 0.99 electrons, and the two across it 0.77 each on average; Al3's p orbital along the axis of Vzz holds 1.00 electrons, and the two across it 0.77 each on average. These counts move charge from anions to cations, so they compare only between sites with like neighbours, and to about 0.03 electron. In our tests such counts followed large changes of a gradient, but not always those of about 10%.", "At Ti1, Ti2 and Ga, a coarser mesh of k-points may change the gradient by up to a quarter, or by 0.04 × 10²¹ V/m² where it is small."]}, "run_times": {"this_property": ["r²SCAN single point with electric field gradients (12 atoms, 960 k-points): 11 s on 16 vCPUs (AMD EPYC).", "r²SCAN single point with electric field gradients (12 atoms, 432 k-points): 25 s on 4 vCPUs (AMD EPYC).", "r²SCAN single point (12 atoms, 432 k-points): 36 s on 4 vCPUs (AMD EPYC).", "Together these used 7.0 vCPU-minutes."]}}